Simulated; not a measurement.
{"formula": "AsSeI", "space_group": "P2_1/c", "property": "band gap", "method": {"name": "HSE06, without phonons or spin–orbit coupling, but for the values that name the coupling", "program": "dft", "known_error": "In our tests on 150 semiconductors to which it gave 1 to 4 eV, HSE06 missed the measured gap by 0.3 eV on average, and was up to about 1 eV too narrow in ionic ones."}, "notes": ["The change that spin–orbit coupling makes to the gap is from HSE06 made self-consistent with it.", "Coordinates of k are in the reciprocal axes of the conventional cell."], "structure": {"cell": {"a": 8.898, "b": 4.096, "c": 12.991, "beta": 130.44}, "sites": [["As", "4e", 0.2206, 0.1267, 0.3615], ["Se", "4e", 0.0882, 0.5453, 0.1852], ["I", "4e", 0.3588, -0.003, 0.0809]], "relaxed_in": "r²SCAN+rVV10", "starting_structure": "a measured one from the Crystallography Open Database"}, "values": {"band_gap_eV": 2.05, "gap_type": "indirect", "valence_top_at": "Γ", "conduction_bottom_at": "zone-boundary point k = (0.5, 0, 0)", "least_direct_gap_eV": 2.11, "least_direct_gap_at": "zone-boundary point k = (0.5, 0, 0)", "band_gap_with_spin_orbit_eV": 2.0, "least_direct_gap_with_spin_orbit_eV": 2.06}, "ground_state": {"method": "r²SCAN+rVV10", "program": "dft", "energy_above_hull_meV_per_atom": 0, "band_gap_eV": 1.58, "band_gap_with_spin_orbit_eV": 1.54, "magnetic_order": "none"}, "run_times": {"this_property": ["HSE06 single point with band energies (12 atoms, 30 k-points, bands at 3 k-points): 30 s on 16 vCPUs (AMD EPYC).", "HSE06 single point (12 atoms, 12 k-points): 15 s on 16 vCPUs (AMD EPYC).", "HSE06+SOC single point (12 atoms, 12 k-points): 89 s on 16 vCPUs (AMD EPYC).", "Together these used 36 vCPU-minutes."]}}